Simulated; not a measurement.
{"formula": "RuAsTe", "space_group": "P2_1/c", "property": "doping limits", "method": {"name": "r²SCAN supercells of the charged native defects, at one k-point, corrected for their size, and set against HSE06's band edges", "program": "VASP 6.6.1, with our DFT code for the band edges and the permittivity, and pydefect 0.10.1 for the correction", "known_error": "Where two crystals' limits differed by 0.75 eV or more, the one with the lower value had reached the higher measured carrier density in 26 of 26 p-type pairs, mostly against three oxides, and 36 of 47 n-type ones, and in wide gaps the limits can be too hopeful by 0.7 eV or more."}, "notes": ["A limit is the Fermi level at which the first of these native defects costs nothing, and says nothing of whether a dopant dissolves or is shallow."], "caution": "The crystal's structure or ground state is in some doubt; see the notes after the results.", "values": {"host_band_gap_eV": 1.64, "p_type_limit_above_valence_band_eV": 0.12, "n_type_limit_below_conduction_band_eV": 0.07, "growth_for_these_limits": "the best for each doping"}, "structure": {"cell": {"a": 6.396, "b": 6.327, "c": 6.439, "beta": 113.39}, "sites": [["Ru", "4e", 0.215, 0.009, 0.2056], ["As", "4e", 0.1462, 0.1436, 0.8309], ["Te", "4e", 0.344, 0.6247, 0.134]], "relaxed_in": "r²SCAN", "starting_structure": "a calculated one from the Materials Project"}, "ground_state": {"method": "r²SCAN", "program": "our DFT code", "energy_above_hull_meV_per_atom": 0, "magnetic_order": "none"}, "notes_on_the_results": {"notes": ["The limits are from vacancies of Ru, As and Te; the vacancy of a whole AsTe group; interstitial Ru, As and Te; the antisites Ru on As, Ru on Te, As on Ru, As on Te, Te on Ru and Te on As. Net charges are in brackets, with any spin. The elements' usual charges are no guide here, so each is taken with its electrons paired at growing charges of both signs, up to one that is too great for it, and beyond 4 only as far as its ions' full charges lead. Unpaired electrons are tried where one of those states has a level for them. A listed state needn't be the defect's stable one anywhere in the gap, and at a high charge may include carriers that the host traps beside it. A defect that rebuilds its bonds in a way that wasn't calculated may cost less, which would make a limit too hopeful. No group was calculated as an interstitial. The supercell has 48 atoms, and its images lie 9.5 Å apart. There, at one mean-value k-point, away from Γ, VASP relaxed 200 defect structures with PBEsol, and then, with r²SCAN, each defect's best at each charge that it held. A relaxation stops, often at its first step in the second functional, once it is predicted to gain under 4 meV more in the first or 8 meV in the second, and that gain is counted. One that runs out of steps may have up to 50 meV left. The size correction (after Kumagai and Oba) uses a static permittivity of 23 to 28 by axis.", "Aligned by the mean electrostatic potential, HSE06's valence-band top lies 0.35 eV below r²SCAN's, and its conduction-band bottom 0.22 eV above r²SCAN's, whose gap is 1.08 eV with the supercell's settings. These values leave out spin–orbit coupling, which narrows the ground state's gap by 0.04 eV. The chemical potentials are bounded by the crystal's competing phases, calculated in our DFT code with r²SCAN at 0 K. Any lower form of its own formula is ignored.", "p-type limit: 0.12 eV, counted from the valence-band top into the gap. With the Fermi level there, Te on As (+) costs nothing. By HSE06's edges that is too near the edge to tell whether p-type doping is hindered. This is in the growth that favours p-type doping most, with chemical potentials, counted from the elements at 0 K, of −1.35 eV for Ru, 0.00 eV for As and −0.07 eV for Te, in equilibrium with elemental As and solid RuAs₂ from the Materials Project.", "In that growth, with the Fermi level at the valence-band top, the formation energies, in the order in which the donors would pin it, are −0.12 eV for Te on As (+), 1.61 eV for interstitial As (5+), 1.49 eV for As on Ru (4+, spin 1/2), 1.18 eV for As on Ru (3+), 2.14 eV for Te on Ru (5+, spin 1/2), 1.75 eV for Te on Ru (4+), 1.04 eV for As on Ru (2+, spin 1/2), 1.56 eV for Te on Ru (3+, spin 1/2), 1.80 eV for As on Te (3+), 2.45 eV for interstitial As (4+, spin 1/2), 3.59 eV for interstitial Ru (5+, spin 1/2), 1.46 eV for As on Te (2+, spin 1/2), 1.48 eV for Te on Ru (2+), 3.10 eV for interstitial Ru (4+), 2.40 eV for interstitial As (3+), 1.70 eV for the Ru vacancy (2+), 2.59 eV for interstitial Ru (3+, spin 3/2), 4.58 eV for interstitial Te (5+, spin 1/2), 4.11 eV for interstitial Te (4+), 1.03 eV for As on Ru (+), 2.14 eV for the Te vacancy (2+), 1.22 eV for As on Te (+), 5.04 eV for Ru on Te (4+), 2.65 eV for interstitial Ru (2+, spin 1), 4.03 eV for Ru on As (3+), 2.97 eV for interstitial As (2+, spin 1/2), 4.45 eV for interstitial Te (3+, spin 1/2), 4.88 eV for Ru on Te (3+, spin 1/2), 3.53 eV for the As vacancy (2+, spin 1/2), 1.83 eV for the Ru vacancy (+, spin 1/2), 4.07 eV for Ru on As (2+, spin 1/2), 4.23 eV for Ru on Te (2+), 4.92 eV for interstitial Te (2+), 2.70 eV for the Te vacancy (+, spin 1/2), 2.73 eV for Te on Ru (+, spin 1/2), 3.04 eV for interstitial Ru (+, spin 1/2), 3.29 eV for the As vacancy (+), 3.68 eV for interstitial As (+), 4.33 eV for Ru on As (+, spin 1), 4.47 eV for Ru on Te (+, spin 1/2), 6.22 eV for interstitial Te (+, spin 1/2) and 6.39 eV for the AsTe vacancy (+, spin 1). Where a defect costs more at a greater charge, by these energies it never takes that charge with the Fermi level in the gap. Te on As (+) has 3 Ru at 2.52 Å and 1 Te at 2.81 Å, where As had 3 Ru at 2.43 Å and 1 Te at 2.71 Å.", "n-type limit: 0.07 eV, counted from the conduction-band bottom into the gap. With the Fermi level there, As on Te (−) costs nothing. By HSE06's edges that is too near the edge to tell whether n-type doping is hindered. This is in the growth that favours n-type doping most, with chemical potentials, counted from the elements at 0 K, of −1.19 eV for Ru, −0.23 eV for As and 0.00 eV for Te, in equilibrium with elemental Te and solid RuTe₂ from the Materials Project.", "In that growth, with the Fermi level at the conduction-band bottom, the formation energies, in the order in which the acceptors would pin it, are −0.07 eV for As on Te (−), 1.40 eV for the Ru vacancy (4−), 1.05 eV for the Ru vacancy (3−, spin 1/2), 0.86 eV for the Ru vacancy (2−), 2.51 eV for the As vacancy (3−), 3.47 eV for the Te vacancy (4−), 3.23 eV for the Te vacancy (3−, spin 1/2), 4.40 eV for interstitial Ru (4−), 2.42 eV for the As vacancy (2−, spin 1/2), 4.93 eV for the AsTe vacancy (4−, spin 3/2), 4.26 eV for interstitial Ru (3−, spin 1/2), 1.47 eV for the Ru vacancy (−, spin 1/2), 2.93 eV for the Te vacancy (2−, spin 1), 4.68 eV for Ru on As (3−), 4.89 eV for the AsTe vacancy (3−, spin 1), 3.70 eV for Ru on Te (2−), 4.11 eV for Ru on As (2−, spin 1/2), 4.33 eV for interstitial Ru (2−, spin 1), 5.03 eV for the AsTe vacancy (2−, spin 1/2), 2.56 eV for the As vacancy (−), 2.70 eV for As on Ru (−), 3.27 eV for the Te vacancy (−, spin 1/2), 7.24 eV for interstitial Te (2−), 4.07 eV for Ru on Te (−, spin 1/2), 4.29 eV for Ru on As (−), 4.55 eV for interstitial Ru (−, spin 1/2), 5.48 eV for interstitial As (−), 5.64 eV for the AsTe vacancy (−) and 7.61 eV for interstitial Te (−, spin 1/2). Where a defect costs more at a greater charge, by these energies it never takes that charge with the Fermi level in the gap. As on Te (−) has 1 As at 2.57 Å and 3 Ru at 2.62 to 2.64 Å, where Te had 3 Ru at 2.67 to 2.69 Å and 1 As at 2.71 Å.", "The Ru vacancy (4+), the Ru vacancy (3+), the As vacancy (3+), the Te vacancy (4+), the Te vacancy (3+), the AsTe vacancy (3+), the AsTe vacancy (2+), As on Te (5+), As on Te (4+), Te on As (3+) and Te on As (2+) are left out, since each doesn't hold that charge here, and takes electrons from the valence band or from distant atoms. The As vacancy (5−), the As vacancy (4−), interstitial As (3−), interstitial As (2−), interstitial Te (4−), interstitial Te (3−), Ru on Te (4−), Ru on Te (3−), As on Ru (3−), As on Ru (2−), As on Te (3−), As on Te (2−), Te on Ru (2−), Te on Ru (−) and Te on As (−) are left out, since each doesn't hold that charge here, and gives electrons to the conduction band or to distant atoms. Whether a defect holds a charge was tested only in PBEsol or r²SCAN, so a state that is left out might be held with the Fermi level between r²SCAN's band edge and HSE06's. Both limits lie beyond r²SCAN's own band edges, so such a state could pin the Fermi level sooner. A hole or an electron in a wide orbital that is made of a band's own states is taken to move with that band's edge from r²SCAN to HSE06. The formation energies above include that change, which is 0.69 eV for the Ru vacancy (2+), 0.35 eV for the Ru vacancy (+, spin 1/2), 0.35 eV for the As vacancy (2+, spin 1/2), 0.35 eV for the AsTe vacancy (+, spin 1), 0.69 eV for interstitial Ru (4+), 1.04 eV for interstitial Ru (5+, spin 1/2), 0.35 eV for interstitial As (4+, spin 1/2), 0.22 eV for interstitial Te (+, spin 1/2), 0.69 eV for interstitial Te (5+, spin 1/2), 0.69 eV for As on Ru (3+), 0.35 eV for As on Ru (2+, spin 1/2), 1.04 eV for As on Ru (4+, spin 1/2), 0.69 eV for As on Te (+), 1.39 eV for As on Te (3+), 1.04 eV for As on Te (2+, spin 1/2), 0.69 eV for Te on Ru (4+), 0.35 eV for Te on Ru (3+, spin 1/2), 0.22 eV for Te on Ru (+, spin 1/2), 1.04 eV for Te on Ru (5+, spin 1/2), 0.43 eV for the Ru vacancy (4−), 0.22 eV for the Ru vacancy (3−, spin 1/2), 0.43 eV for the As vacancy (3−), 0.22 eV for the As vacancy (2−, spin 1/2), 0.22 eV for the Te vacancy (2−, spin 1), 0.87 eV for the Te vacancy (4−), 0.22 eV for the Te vacancy (−, spin 1/2), 0.65 eV for the Te vacancy (3−, spin 1/2), 0.22 eV for the AsTe vacancy (3−, spin 1), 0.43 eV for the AsTe vacancy (4−, spin 3/2), 0.43 eV for interstitial As (−), 0.43 eV for interstitial Te (2−), 0.65 eV for interstitial Te (−, spin 1/2) and 0.43 eV for As on Ru (−).", "The remaining notes are on the crystal's structure and ground state.", "Without spin–orbit coupling, a narrow gap in r²SCAN of a compound of Sb, Te, Hg or Tl can be too wide as well as too narrow."]}, "run_times": {"this_property": ["Our DFT code, r²SCAN single point (12 atoms, 40 k-points): 11 s on 4 vCPUs (Intel Xeon 6975P-C).", "Our DFT code, HSE06 single point with band energies (12 atoms, 72 k-points, bands at 6 k-points): 6.1 min on 16 vCPUs (Intel Xeon).", "Our DFT code, r²SCAN single point with band energies (12 atoms, 80 k-points, bands at 4 k-points): 11 s on 4 vCPUs (Intel Xeon).", "Our DFT code, r²SCAN DFPT Γ-point phonons, permittivity and Born charges with their ground state (12 atoms, 96 k-points, further k-points of its own for the field's response): 6 s on one H100 GPU.", "pydefect, finite-size charge corrections, 293 runs: 2 to 4 s each on 4 vCPUs, summing to 12 min.", "Its runs, timed or not, include those on the perfect crystal, and any on an element, but not those behind its hull of competing phases."]}}